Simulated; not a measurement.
{"material": "amorphous Al₆₁Si₃₀Hf₉ oxynitride with 49% N", "family": "amorphous high-κ oxides", "design": {"base": "Al", "second": "Si", "second_percent": 30, "third": "Hf", "third_percent": 9, "fourth": null, "fourth_percent": 0, "nitrogen": 49}, "nominal_atomic_percent": {"Al": 25.83, "Hf": 3.81, "N": 28.25, "O": 29.4, "Si": 12.7}, "method": "One cell of this glass, which learned potentials quenched from the melt and DFT then relaxed. One cell's values scatter about the glass's. Springs kept the hot anions from pairing. So fast a quench leaves more disorder than a real glass has, and the composition may really crystallise or unmix. VASP then calculated the cells in r²SCAN+rVV10 at one k-point, without spin. A cell counts as relaxed if no force is over 0.15 eV/Å. A learned potential proposes how the ions follow a strain or a field, and directions in which it slides are pinned. That can leave one cell's modulus a fifth too high. The moduli are Voigt's averages, an upper bound. Neighbours are counted within 1.32 times the cation's usual distance to its three nearest anions, and their means are over the cations. The mean bond length averages each kind of bond's median. The formation energy is from the elements' crystals and molecules, whose runs had their own cutoff and k-meshes, with no correction. The electrons' responses are plain r²SCAN's. The spectrum is of independent electrons on a finer mesh, with the empty bands raised by HSE06's shift. Tauc's line is fitted where α is 30,000 to 200,000 per cm, and no gap is given where it ends well below the cells' lowest transitions. The index is at 633 nm, from ε∞ in a finite field, with that spectrum's dispersion.", "check_against_measurements": {"summary": "Against measurements on dense films and bulk glasses of oxides and oxynitrides, this method's mean error, and its root-mean-square error in a change, were: density 1% low and 5% (45 cases); Young's modulus 18% low and 21% (29 cases); index 1% high and 3% (34 cases); dielectric constant κ 3% low and 37% (76 cases); Tauc gap 13% low and 23% (31 cases, and 1 with no value). Over amorphous materials of all sorts, they were 1% high and 2% for 50 bond lengths, and 1% high and 13% for 53 coordination numbers. No formation energy or thermal conductivity was compared.", "properties": {"density": {"bar": "met", "least_change_taken_as_resolved": "12%"}, "Young's modulus": {"bar": "missed, with an error in a change of 21% (23% among films), against a bar of 11% and 64% for predicting no change", "least_change_taken_as_resolved": "26%"}, "refractive index": {"bar": "missed, with an error in a change of 4.1% among films, against a bar of 3.5% and 19% for predicting no change", "least_change_taken_as_resolved": "7%"}, "dielectric constant κ": {"bar": "missed, with an error in a change of 37% (45% among films), against a bar of 15% and 90% for predicting no change", "least_change_taken_as_resolved": "57%"}, "Tauc gap": {"bar": "missed, with an error in a change of 23%, against a bar of 9% and 39% for predicting no change", "least_change_taken_as_resolved": "26%"}, "mean bond length": {"bar": "missed, with an error in a change of 2.7% among films, against a bar of 2% and 22% for predicting no change", "least_change_taken_as_resolved": "4%"}, "mean coordination number": {"bar": "missed, with an error in a change of 13% (15% among films), against a bar of 10% and 69% for predicting no change", "least_change_taken_as_resolved": "17%"}}}, "atoms_in_the_cell": {"Al": 26, "Hf": 3, "N": 28, "O": 29, "Si": 13}, "density_g_per_cm3": 3.717, "youngs_modulus_gpa": 169.26, "mean_coordination": 4.381, "mean_bond_length_angstrom": 1.843, "formation_energy_ev_per_atom": -2.151, "static_dielectric_constant": 10.276, "refractive_index": 1.919, "tauc_gap_ev": 4.118, "bulk_modulus_gpa": 120.736, "shear_modulus_gpa": 66.83, "electronic_dielectric_constant": 3.583, "hse06_gap_between_levels_at_gamma_ev": 3.503, "failures": [], "structure_from_the_learned_potential": {"cubic_cell_side_angstrom": 10.334, "positions_angstrom": {"Al": [[5.085, 2.083, 8.032], [2.356, 7.34, 7.172], [3.742, 9.207, 8.733], [6.796, 8.438, 2.2], [1.41, 0.268, 0.38], [8.879, 9.805, 0.686], [2.214, 3.735, 2.402], [6.762, 4.796, 7.339], [4.558, 1.927, 3.774], [6.79, 1.081, 0.585], [3.296, 4.692, 9.724], [2.012, 7.261, 9.815], [1.721, 0.85, 3.531], [9.816, 1.683, 2.683], [0.374, 2.255, 5.961], [2.254, 4.617, 7.302], [5.059, 5.443, 2.215], [10.066, 5.691, 5.986], [7.744, 1.975, 6.242], [8.372, 4.426, 10.269], [8.274, 6.721, 8.439], [5.995, 3.65, 10.132], [2.378, 6.006, 4.106], [2.298, 1.769, 8.319], [9.599, 1.005, 8.734], [6.959, 10.032, 8.115]], "Hf": [[5.711, 7.059, 10.04], [3.112, 10.224, 6.081], [5.754, 7.691, 6.568]], "N": [[7.348, 8.935, 6.632], [8.353, 0.657, 2.009], [9.25, 2.304, 7.31], [2.543, 5.962, 8.518], [1.89, 9.523, 4.561], [7.36, 3.174, 0.886], [1.366, 7.427, 3.234], [2.192, 4.017, 0.597], [3.778, 7.899, 10.326], [1.859, 8.614, 8.439], [9.97, 4.042, 9.49], [8.041, 0.798, 4.921], [6.431, 6.515, 8.117], [1.1, 6.933, 5.814], [8.886, 5.485, 4.577], [5.982, 5.695, 5.626], [7.946, 0.369, 9.56], [6.481, 4.625, 3.159], [4.938, 5.072, 0.232], [5.872, 9.644, 1.042], [0.622, 4.138, 6.671], [0.399, 1.807, 4.26], [3.843, 8.437, 6.842], [6.966, 9.181, 3.806], [8.113, 6.289, 10.188], [6.19, 1.791, 2.911], [0.989, 1.719, 9.565], [0.038, 9.614, 10.066]], "O": [[5.877, 6.99, 1.826], [9.497, 8.69, 4.834], [5.178, 3.816, 7.278], [5.384, 2.05, 9.778], [2.956, 2.126, 2.98], [7.341, 3.654, 5.793], [4.342, 0.567, 4.842], [0.91, 0.444, 2.035], [8.571, 8.196, 1.518], [5.594, 9.003, 8.67], [3.196, 0.0, 0.063], [8.786, 5.287, 7.355], [7.204, 3.974, 8.851], [10.095, 10.164, 7.499], [8.722, 3.264, 3.197], [0.222, 2.912, 1.606], [3.445, 5.018, 2.93], [0.523, 6.979, 0.36], [6.447, 1.269, 7.288], [3.048, 3.364, 8.353], [3.788, 0.764, 7.992], [4.634, 3.25, 4.841], [9.363, 5.482, 1.885], [1.838, 1.504, 6.652], [3.745, 7.308, 4.182], [0.992, 4.625, 3.548], [3.479, 9.366, 2.427], [3.216, 5.137, 5.869], [9.645, 7.676, 8.125]], "Si": [[7.143, 3.204, 2.539], [0.792, 3.225, 0.111], [0.669, 8.179, 4.633], [7.23, 4.938, 4.662], [8.05, 9.415, 5.163], [4.723, 4.478, 5.785], [9.356, 6.822, 0.907], [9.679, 4.701, 3.274], [7.291, 0.522, 3.396], [0.197, 8.974, 8.501], [2.763, 8.388, 3.487], [9.707, 3.865, 7.845], [4.194, 9.323, 0.964]]}}, "structure_relaxed_by_dft": {"cubic_cell_side_angstrom": 10.317, "positions_angstrom": {"Al": [[5.075, 2.074, 8.022], [2.355, 7.323, 7.154], [3.74, 9.183, 8.717], [6.773, 8.419, 2.199], [1.402, 0.274, 0.393], [8.868, 9.795, 0.693], [2.225, 3.736, 2.411], [6.761, 4.786, 7.324], [4.552, 1.91, 3.764], [6.777, 1.09, 0.591], [3.286, 4.676, 9.715], [2.014, 7.255, 9.802], [1.722, 0.865, 3.539], [9.797, 1.683, 2.688], [0.373, 2.246, 5.962], [2.252, 4.603, 7.293], [5.047, 5.436, 2.206], [10.053, 5.678, 5.961], [7.729, 1.966, 6.238], [8.366, 4.447, 10.278], [8.248, 6.733, 8.389], [5.994, 3.65, 10.102], [2.373, 6.005, 4.117], [2.296, 1.759, 8.325], [9.577, 1.003, 8.729], [6.949, 10.009, 8.108]], "Hf": [[5.717, 7.044, 10.004], [3.112, 10.213, 6.087], [5.737, 7.675, 6.513]], "N": [[7.352, 8.901, 6.638], [8.339, 0.66, 2.011], [9.229, 2.297, 7.305], [2.543, 5.951, 8.507], [1.889, 9.515, 4.562], [7.353, 3.166, 0.88], [1.388, 7.426, 3.217], [2.189, 3.99, 0.607], [3.769, 7.901, 10.31], [1.859, 8.604, 8.416], [9.952, 4.06, 9.474], [8.028, 0.792, 4.919], [6.401, 6.499, 8.084], [1.121, 6.905, 5.777], [8.87, 5.485, 4.55], [5.974, 5.678, 5.613], [7.936, 0.369, 9.55], [6.457, 4.61, 3.15], [4.928, 5.07, 0.226], [5.869, 9.631, 1.042], [0.616, 4.128, 6.662], [0.404, 1.824, 4.258], [3.843, 8.422, 6.842], [6.952, 9.152, 3.814], [8.077, 6.319, 10.152], [6.173, 1.774, 2.895], [0.964, 1.719, 9.551], [0.04, 9.596, 10.051]], "O": [[5.86, 6.976, 1.821], [9.485, 8.665, 4.814], [5.176, 3.799, 7.27], [5.382, 2.048, 9.767], [2.96, 2.124, 2.969], [7.334, 3.639, 5.781], [4.34, 0.545, 4.828], [0.906, 0.462, 2.044], [8.556, 8.187, 1.534], [5.59, 8.978, 8.655], [3.182, 0.022, 0.075], [8.761, 5.283, 7.322], [7.21, 3.98, 8.839], [10.055, 10.143, 7.487], [8.69, 3.253, 3.206], [0.161, 2.92, 1.592], [3.442, 5.019, 2.933], [0.527, 6.964, 0.366], [6.439, 1.259, 7.282], [3.043, 3.352, 8.348], [3.787, 0.756, 7.991], [4.624, 3.218, 4.848], [9.309, 5.445, 1.839], [1.824, 1.478, 6.662], [3.763, 7.309, 4.191], [0.988, 4.631, 3.528], [3.49, 9.368, 2.428], [3.21, 5.12, 5.854], [9.654, 7.641, 8.099]], "Si": [[7.123, 3.194, 2.532], [0.778, 3.225, 0.116], [0.679, 8.164, 4.61], [7.22, 4.917, 4.648], [8.041, 9.394, 5.165], [4.72, 4.462, 5.773], [9.333, 6.824, 0.897], [9.657, 4.684, 3.248], [7.278, 0.512, 3.395], [0.199, 8.954, 8.484], [2.777, 8.388, 3.484], [9.676, 3.862, 7.833], [4.191, 9.319, 0.957]]}}, "run_times": ["melt and quench on the learned potential PET-MAD-S 1.6 (with VASP's single points, to correct its pressure), 6 runs (97 to 99 atoms): 5,955 to 6,161 s each on 4 vCPUs (AMD EPYC).", "r²SCAN+rVV10 relaxation in VASP, 6 runs (97 to 99 atoms): 263 to 460 s each on 16 vCPUs (AMD EPYC, Intel Xeon).", "r²SCAN response to a field in VASP, 4 runs (97 to 99 atoms): 844 to 2,278 s each on 16 vCPUs (AMD EPYC).", "r²SCAN+rVV10 force constants in VASP, 4 runs (97 to 99 atoms): 373 to 761 s each on 16 vCPUs (AMD EPYC).", "r²SCAN+rVV10 elastic constants in VASP, 6 runs (97 to 99 atoms): 582 to 1,842 s each on 16 vCPUs (AMD EPYC).", "HSE06 levels in VASP, 4 runs (97 to 99 atoms): 82 to 234 s each on 16 vCPUs (AMD EPYC, Intel Xeon).", "r²SCAN optical spectrum in VASP, 4 runs (97 to 99 atoms): 446 to 753 s each on 16 vCPUs (AMD EPYC)."]}